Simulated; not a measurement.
{"formula": "Sc8Ni2Ag", "space_group": "C2/m", "property": "orbital make-up of the electronic states", "method": {"name": "r²SCAN, with Löwdin's projections of the states", "program": "our DFT code", "known_error": "In our tests on 61 crystals, our DFT code and VASP agreed within 0.05 eV on a centre and 1 point on a share nine times in ten, but another choice of orbitals often changes a share by 10 to 60% of itself, and typically moves a centre by 0.1 eV, or by 0.3 for an early metal's d and 0.7 for a metal's p."}, "notes": ["Our DFT code projects the states on free atoms' orbitals, made orthogonal by Löwdin's method, and our own script averages over energy, so counts and shares are approximate.", "A shell's centre is the mean energy of the middle 80% of its filled states, over all its element's atoms, and its marks are the means around their 10% and 90% points. Its count includes its share of the bonds, so a formally empty shell has one too.", "Energies are from the Fermi level, and states are counted down to −12 eV, or −17 for Sc 3d. A shell may have gaps between its marks, so its centre is a mean and needn't be a level. Weight in a distant band can pull a mark far out, and the centre too.", "Densities of states are of both spins, and are converged to about 5%, except beside narrow peaks and in dips. Those at the Fermi level are averaged over about 0.1 eV, so beside a steep edge they take in its tail.", "The rest of the states lies in shells that aren't named, such as most elements' outer s, or in no orbital, as between the atoms. Most metals' empty p shells aren't projected on, so their neighbours' counts and shares take in part of that weight.", "The d shell of Sc is wide enough to take in part of the neighbours' states, so its weight in the filled states and at the Fermi level can be too high.", "The remaining notes are on the crystal's structure and ground state.", "r²SCAN can give a metal moments that are too large, or that the real one lacks, and can choose the wrong order."], "values": {"filled_shells": {"Sc 3d": {"electrons_per_atom": 1.9, "centre_eV": -1.25, "lower_mark_eV": -3.1, "upper_mark_eV": -0.2}, "Ni 3d": {"electrons_per_atom": 8.8, "centre_eV": -2.36, "lower_mark_eV": -2.8, "upper_mark_eV": -1.7}, "Ag 4d": {"electrons_per_atom": 9.8, "centre_eV": -5.03, "lower_mark_eV": -5.4, "upper_mark_eV": -4.6}}, "states_at_the_fermi_level_per_eV_per_atom": 0.78, "mean_states_per_eV_per_atom_in_ranges_from_the_fermi_level": {"−1.5 to 0 eV": 0.86, "−0.3 to 0 eV": 1.01, "0 to 0.3 eV": 0.89, "0 to 1.5 eV": 1.23}, "shares_at_the_fermi_level_percent": {"Sc 3d": 73, "Ni 3d": 6, "the rest": 20}, "states_at_the_fermi_level_per_eV_per_atom_of_its_element": {"Sc 3d": 0.78, "Ni 3d": 0.27, "Ag 4d": 0.041}}, "structure": {"cell": {"a": 16.362, "b": 3.323, "c": 8.684, "beta": 101.3}, "sites": [["Sc", "4i", 0.1597, 0, 0.5083], ["Sc", "4i", 0.1776, 0, 0.8842], ["Sc", "4i", 0.366, 0, 0.821], ["Sc", "4i", 0.4719, 0, 0.3134], ["Ni", "4i", 0.2563, 0, 0.276], ["Ag", "2a", 0, 0, 0]], "relaxed_in": "r²SCAN", "starting_structure": "a calculated one from the Alexandria database"}, "ground_state": {"method": "r²SCAN", "program": "our DFT code", "energy_above_hull_meV_per_atom": 83, "magnetic_order": "antiferromagnetic"}, "notes_on_the_results": {"notes": ["Within 1.5 eV of the Fermi level the density of states, per eV and atom and averaged over about 0.1 eV, is highest (1.75) at the upper end of that range. Within 1.5 eV of the Fermi level it is lowest (0.61) at −1.10 eV."]}, "run_times": {"this_property": ["Our DFT code, r²SCAN single point with density of states (22 atoms, 363 k-points, 1,600-point k-mesh for the density of states, spin-polarised): 23 min on 16 vCPUs (Intel Xeon)."]}}